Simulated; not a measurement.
{"formula": "Hf5Zr3", "space_group": "Pmm2", "property": "optical response and colour of a metal", "method": {"name": "r²SCAN", "program": "dft", "known_error": "In our tests on 21 metals, its reflectance near 633 nm missed the measured one by 4 percentage points in the median, but by 19 to 28 in copper, TiN and AuAl₂, and in an earlier test by 38 in VN."}, "notes": ["The spectrum is that of independent particles, without local fields or spin–orbit coupling. The free electrons' damping isn't calculated, but taken as 0.1 eV. The transitions between bands are smeared by 0.1 eV, and their lifetimes, which would smooth peaks and dips, are left out.", "A reflectance is a flat surface's at normal incidence, and the colour is that of its mirror reflection in daylight. They and ε are means over polarisations. The film is free-standing and has that mean ε, and the sunlight is AM1.5G. The sphere is far smaller than the wavelength, and a value for a range is a mean over photon energy. The dip is the lowest clear local minimum from 390 to 750 nm, and its place is only rough.", "The lowest plasmon is taken as the first energy at which ε₁ rises through zero with an ε₂ under 2, or under 5 if that zero is sharp. The strongest peak of energy loss can lie far higher. Over 8 eV ε₁ often grazes zero, so the plasmon can be many eV wide, and another zero could have counted. Its energy hasn't been tested against measurement."], "structure": {"cell": {"a": 3.215, "b": 5.073, "c": 11.165}, "sites": [["Hf", "1a", 0, 0, 0], ["Hf", "1a", 0, 0, 0.4934], ["Hf", "1b", 0, 0.5, 0.1656], ["Hf", "1c", 0.5, 0, 0.2463], ["Hf", "1d", 0.5, 0.5, 0.4111], ["Zr", "1b", 0, 0.5, 0.6602], ["Zr", "1c", 0.5, 0, 0.7473], ["Zr", "1d", 0.5, 0.5, 0.9161]], "relaxed_in": "r²SCAN", "starting_structure": "a calculated one from the Alexandria database"}, "values": {"unscreened_plasma_energy_of_free_electrons_eV": 3.84, "least_unscreened_plasma_energy_over_polarisations_eV": 3.48, "polarisation_of_plasmon_and_onset": "along b", "lowest_plasmon_eV": 9.14, "interband_onset_eV": null, "reflectance_percent": {"450 nm": 58, "550 nm": 61, "633 nm": 58, "650 nm": 57}, "permittivity_at_633_nm": {"ε1": 2.1, "ε2": 31}, "dip_in_reflectance": {"wavelength_nm": 670, "reflectance_percent": 56}, "interband_ε2": {"0.5 eV": 21, "0.75 eV": 42, "1 eV": 45, "1.25 eV": 31, "1.5 eV": 29, "2 eV": 30, "3 eV": 19, "5 eV": 7.1}, "colour_CIELAB": {"L*": 82, "a*": -3, "b*": 2, "C*": 4}, "sunlight_absorbed_by_an_opaque_piece_percent": 40, "daylight_through_a_10_nm_film_percent": 16, "width_of_hyperbolic_range_eV": 0.0, "absorption_of_a_small_sphere_in_water_um2_per_um3": {"400 to 700 nm": 11, "700 to 1350 nm": 4.1}, "mean_interband_ε2_from_800_to_2500_nm": 36}, "ground_state": {"method": "r²SCAN", "program": "dft", "energy_above_hull_meV_per_atom": 23, "magnetic_order": "none"}, "notes_on_the_results": {"notes": ["The free electrons' plasma energy is 3.84 eV (4.0 along a, 4.1 along b and 3.5 along c). The plasmon is given for light polarised along b, where the crystal conducts best. That polarisation's ε₁ first rises through zero at 0.45 eV, but with an ε₂ of 37 that is too damped to count as a plasmon. The lowest zero that is sharp, or has little loss, is the plasmon at 9.14 eV.", "Up to 8 eV, the mean ε₂ of the transitions between bands has a local peak of 53 at 0.9 eV. For light polarised along b, the ε₂ of the transitions between bands is already over 1 at 0.3 eV, the lowest energy that is looked at, so no onset is given. A clear window, in which it stays under 1 just above the plasmon, is looked for only where the plasmon lies under 5 eV.", "At 633 nm, by axis, ε is 7.3 + 23i along a, −8.9 + 46i along b and 7.9 + 23i along c. Depending on the polarisation, it reflects 52% along a, 69% along b and 52% along c, a contrast of 18 points by the unrounded values.", "The absorption of a small sphere of it in water has no strong, clear peak between 0.5 and 5 eV, but rises to 74 μm² per μm³ by 5 eV. The sphere's plasmon needs ε₁ near −3.5 and a small ε₂.", "From 1.87 eV to 2.42 eV, ε₁ is negative for one polarisation and positive for another, and that is the widest of several such stretches. But to count as hyperbolic it has to be larger in size than ε₂ in both, and no such range is 0.05 eV wide. Within that stretch it comes nearest at 2.02 eV, where ε is 7.4 + 24i along a, −15 + 43i along b and 8.2 + 24i along c."]}, "run_times": {"this_property": ["r²SCAN single point with independent-particle optics (8 atoms, 330 k-points, 165-point k-mesh for the optics, 179 bands, k·p interpolation between the k-points): 3.0 min on 4 vCPUs (AMD EPYC)."]}}